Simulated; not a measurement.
{"formula": "Cr5Se8", "space_group": "P-3m1", "property": "magnetic ground state among collinear orders", "method": {"name": "r²SCAN", "program": "dft", "known_error": "On metals of V to Ni other than oxides and halides in our tests, it told rightly whether a magnet has a net moment or is an antiferromagnet in 82 of 96, made strong magnets' net moments 14% too large on average, and gave moments to 13 of 22 that have no magnetic order. Its competing phases and elements may have used any of our builds. Put on one zero, their energies agreed within 0.13 meV per atom in nine of ten, but about one magnetic run in fifty ended in another state."}, "notes": ["The moments are spins alone, and a site's is that within a sphere whose radius is about 0.4 of its atom's shortest bond.", "A label such as Cr1 counts that element's sites, in the structure's order.", "The polarisation is averaged over about 0.1 eV.", "Moments that are too large can reverse the polarisation's sign, as they do in iron.", "In our tests r²SCAN made most magnetic metals' net moments too large, a few by over half. A weak moment can be several times too large, and even a large one may not be real.", "Without a U, r²SCAN can turn an insulating sulfide or selenide with moments into a metal, as r²SCAN did GaV₄S₈ in our tests, though most such metals had no gap in HSE06 either.", "r²SCAN's large moments on Cr made several metals' volumes over 5% too large in our tests."], "caution": "Some of these results are doubtful; see the notes after them.", "structure": {"cell": {"a": 7.287, "c": 5.727}, "sites": [["Cr", "1a", 0, 0, 0], ["Cr", "1b", 0, 0, 0.5], ["Cr", "3e", 0.5, 0, 0], ["Se", "2d", "1/3", "2/3", 0.2325], ["Se", "6i", 0.1663, 0.8337, 0.7518]], "relaxed_in": "r²SCAN", "starting_structure": "a guess, made by putting other elements into another crystal's structure, and relaxing or resizing it with learned potentials"}, "values": {"magnetic_order": "ferrimagnetic", "kind_of_order_is_decided_in_this_method": true, "net_moment_μB_per_formula_unit": 8.12, "magnetisation_T": 0.36, "site_moments_μB": {"Cr1": 2.82, "Cr2": -2.74, "Cr3": 2.83, "Se1": -0.13, "Se2": -0.13}, "spin_polarisation_at_fermi_level_percent": 78, "list_of_orders": [{"order": "parallel spins", "energy_meV_per_magnetic_atom": 0}, {"order": "the ground state's order (spins opposed in all of the Cr1–Cr2 pairs at 2.97 Å, none of the Cr1–Cr3 pairs at 3.61 Å and all of the Cr2–Cr3 pairs at 4.67 Å)", "energy_meV_per_magnetic_atom": 1.5}, {"order": "spins opposed in all of the Cr1–Cr2 pairs at 2.97 Å, all of the Cr1–Cr3 pairs at 3.61 Å and none of the Cr2–Cr3 pairs at 4.67 Å", "energy_meV_per_magnetic_atom": 10.3}]}, "ground_state": {"method": "r²SCAN", "program": "dft", "energy_above_hull_meV_per_atom": 23}, "notes_on_the_results": {"notes": ["By their coarse meshes of k-points, the list's energies can be several meV off.", "Another structure of this formula, one from the Materials Project in space group C2/m, lies 18 meV per atom below the crystal.", "Spins are opposed in all of the Cr1–Cr2 pairs at 2.86 Å and in none of the Cr1–Cr3 pairs at 3.64 Å.", "This is the lowest state found from 11 collinear starts. The list's distances and energies, per Cr, are from rougher runs with fewer k-points, on the structure relaxed from parallel spins. With the two compared states relaxed and with the full k-points, this state lies 10.6 meV per Cr below parallel spins. The list leaves out further states, from +10.8 up.", "By our own fit to the orders' energies, the couplings compete. So a non-collinear order, which this search leaves out, may be lower.", "This order ends lower than in the list, after a relaxation that strains the crystal by up to 3.7%."]}}